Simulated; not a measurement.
{"formula": "K2TlI3", "space_group": "Immm", "property": "refractive index and optical absorption", "method": {"name": "r²SCAN+rVV10 by independent particles, moved to HSE06's gap, without excitons, local fields, phonons or spin–orbit coupling", "program": "dft", "known_error": "In our tests on 54 crystals with direct gaps over 1.2 eV, it missed the refractive index measured below the gap by 3% on average, while Abbe numbers were about a quarter too high, and absorption near the edge was often only half the measured."}, "notes": ["If p, d or f levels of Tl and I form a band edge, spin–orbit coupling mixes them, which can shrink the spread between polarisations.", "The onsets share the error of HSE06's gap. In our tests on ten halides of Tl or Pb, HSE06 without spin–orbit coupling missed the measured gap by 0.3 eV on average, either way.", "In our tests on five halides of Tl or Pb, HSE06's gap with the coupling was 0.4 to 1.0 eV narrower than the measured one.", "Coordinates of k are in the reciprocal axes of the conventional cell.", "The remaining notes are on the crystal's structure and ground state.", "Without spin–orbit coupling, the gap in r²SCAN+rVV10 of a halide of Tl or Pb is typically about 10% too narrow.", "With spin–orbit coupling a gap in r²SCAN+rVV10 is usually too narrow, so it needn't be nearer the real one than the gap without."], "caution": "Some of these results are doubtful; see the notes after them.", "structure": {"cell": {"a": 4.936, "b": 6.984, "c": 14.871}, "sites": [["K", "4i", 0, 0, 0.3341], ["Tl", "2a", 0, 0, 0], ["I", "2d", 0.5, 0, 0.5], ["I", "4j", 0.5, 0, 0.1674]], "relaxed_in": "r²SCAN+rVV10", "starting_structure": "a calculated one from the Alexandria database"}, "values": {"refractive_index_at_long_wavelengths": 1.94, "electronic_permittivity": 3.75, "refractive_index_at_589_nm": 2.02, "refractive_index_at_589_nm_by_polarisation": {"along a": 2.0, "along b": 2.06, "along c": 2.0}, "birefringence_at_long_wavelengths": 0.039, "birefringence_at_589_nm": 0.061, "abbe_number": 16, "onset_of_direct_absorption_at_1_per_μm_eV": 4.04, "onset_above_band_gap_eV": 0.03, "onset_of_direct_absorption_at_10_per_μm_eV": 4.1, "direct_absorption_at_589_nm_per_μm": 0, "efficiency_of_an_ideal_solar_cell_0.5_μm_thick_by_direct_absorption_percent": 0.0}, "ground_state": {"method": "r²SCAN+rVV10", "program": "dft", "energy_above_hull_meV_per_atom": 8, "magnetic_order": "none"}, "notes_on_the_results": {"notes": ["Every transition is moved up by 0.38 eV, which makes the least direct gap 4.04 eV, as in HSE06. The band gap in HSE06 is 4.01 eV, and without phonons nothing is absorbed between the two.", "The transition across r²SCAN+rVV10's least direct gap, at the zone-boundary point k = (0, 0.5, 0.5), is allowed: its Kane energy 2|p|²/m is 2.56 eV, as a mean over polarisations (0.00 along a, 7.1 along b and 0.58 along c).", "Some polarisation reaches 1 per μm at 4.04 eV, and at 4.52 eV all of them do, a spread of 0.49 eV. By axis, it is first reached at 4.52 eV along a, 4.04 eV along b and 4.17 eV along c.", "Up to 11 eV, the mean ε₂, smoothed by 0.1 eV, has peaks of 2.7 at 4.2 eV, 6.7 at 5.6 eV and 4.3 at 7.6 eV.", "Spin–orbit coupling, which is left out, narrows the least direct gap by 0.53 eV, and may move the onsets by as much."]}, "run_times": {"this_property": ["HSE06 single point with band energies (6 atoms, 32 k-points, bands at 3 k-points): 34 s on 16 vCPUs (Intel Xeon).", "r²SCAN+rVV10 single point with independent-particle optics (6 atoms, 64 k-points, 32-point k-mesh for the optics, 84 bands, k·p interpolation between the k-points): 30 s on 4 vCPUs (Intel Xeon).", "r²SCAN+rVV10 single point with independent-particle optics (6 atoms, 64 k-points, 1 k-point for the optics, 20 empty bands): 19 s on 4 vCPUs (Intel Xeon).", "Together these used 12 vCPU-minutes."]}}